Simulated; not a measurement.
{"series": "A free film of tetragonal (P4₂/nmc) HfO2 with (001) faces, 6 layers of cations thick, at its crystal's own lattice, with n × (O replaced by NH) on each face of the cell", "what_changes": "the number n", "about": "These values are gathered from the members' own records, and the series may have further members that aren't given here. A pair of members is compared in the methods that have both. The methods disagree on it if two put it in opposite orders, each by more than any stated margin, and it's otherwise too close to tell if one is within that margin. Signs are counted likewise. A percentage is null where the mean size is within the margin. Agreement between methods doesn't show that they're right.", "quantities": [{"quantity": "the mean surface energy of its two faces, against free NH3 and H2O at 0 K, in J/m²", "methods_and_checks": ["Single points, in VASP unless another code is named, on r²SCAN+rVV10 structures that the learned potential PET-MAD searched, at 0 K with static nuclei. One-shot HSE06 is HSE06's energy and levels on r²SCAN+rVV10's orbitals, without self-consistency. It hasn't been checked against measurements. A search with twice the effort, from another seed, found a lower form, by over 0.02 J/m², in 3 of 34 films with an ending or moved ions that keep their phase. The largest gain was 0.09 J/m², or 8% of their mean surface energy. The records give the forms so found, but a film with no such start may have missed as much."], "members": [{"member": "n = 1", "note": "A film that we count as having left this phase is 0.09 J/m² lower in r²SCAN+rVV10. The bare film that its change counts from is only metastable, 0.19 J/m² over one that has left the phase, in r²SCAN+rVV10.", "r²SCAN+rVV10": 2.393, "r²SCAN": 2.134, "PBEsol": 2.031, "LDA": 2.312, "one-shot HSE06": 1.939, "HSE06": 1.933}, {"member": "n = 2", "note": "A film that we count as having left this phase is 0.11 J/m² lower in r²SCAN+rVV10. Any faces with which it leaves its phase are passed over, so its faces needn't be those that it has at other thicknesses. The bare film that its change counts from is only metastable, 0.19 J/m² over one that has left the phase, in r²SCAN+rVV10.", "r²SCAN+rVV10": 3.144, "r²SCAN": 2.914, "PBEsol": 2.751, "LDA": 3.007, "one-shot HSE06": 2.672, "HSE06": 2.665}], "agreement": {"margin": 0.02, "all methods": {"on_each_member's_sign": {"agree": 2, "disagree": 0}, "on_each_pair's_order": {"agree": 1, "disagree": 0}}, "r²SCAN against r²SCAN+rVV10": {"on_each_member's_sign": {"agree": 2, "disagree": 0}, "on_each_pair's_order": {"agree": 1, "disagree": 0}, "mean_difference": -0.244, "mean_absolute_difference_as_percent_of_the_mean_size": 8.8, "mean_absolute_difference_in_changes_between_members_as_percent_of_their_mean_size": 3.9}, "PBEsol against r²SCAN+rVV10": {"on_each_member's_sign": {"agree": 2, "disagree": 0}, "on_each_pair's_order": {"agree": 1, "disagree": 0}, "mean_difference": -0.377, "mean_absolute_difference_as_percent_of_the_mean_size": 13.6, "mean_absolute_difference_in_changes_between_members_as_percent_of_their_mean_size": 4.1}, "LDA against r²SCAN+rVV10": {"on_each_member's_sign": {"agree": 2, "disagree": 0}, "on_each_pair's_order": {"agree": 1, "disagree": 0}, "mean_difference": -0.109, "mean_absolute_difference_as_percent_of_the_mean_size": 3.9, "mean_absolute_difference_in_changes_between_members_as_percent_of_their_mean_size": 7.5}, "one-shot HSE06 against r²SCAN+rVV10": {"on_each_member's_sign": {"agree": 2, "disagree": 0}, "on_each_pair's_order": {"agree": 1, "disagree": 0}, "mean_difference": -0.463, "mean_absolute_difference_as_percent_of_the_mean_size": 16.7, "mean_absolute_difference_in_changes_between_members_as_percent_of_their_mean_size": 2.4}, "HSE06 against r²SCAN+rVV10": {"on_each_member's_sign": {"agree": 2, "disagree": 0}, "on_each_pair's_order": {"agree": 1, "disagree": 0}, "mean_difference": -0.469, "mean_absolute_difference_as_percent_of_the_mean_size": 17.0, "mean_absolute_difference_in_changes_between_members_as_percent_of_their_mean_size": 2.5}}}, {"quantity": "the film's energy over the compound's usual crystal, against free NH3 and H2O at 0 K, in meV per cation", "methods_and_checks": ["Single points, in VASP unless another code is named, on r²SCAN+rVV10 structures that the learned potential PET-MAD searched, at 0 K with static nuclei. One-shot HSE06 is HSE06's energy and levels on r²SCAN+rVV10's orbitals, without self-consistency. It hasn't been checked against measurements. A search with twice the effort, from another seed, found a lower form, by over 0.02 J/m², in 3 of 34 films with an ending or moved ions that keep their phase. The largest gain was 0.09 J/m², or 8% of their mean surface energy. The records give the forms so found, but a film with no such start may have missed as much."], "members": [{"member": "n = 1", "note": "A film that we count as having left this phase is 0.09 J/m² lower in r²SCAN+rVV10. The bare film that its change counts from is only metastable, 0.19 J/m² over one that has left the phase, in r²SCAN+rVV10.", "r²SCAN+rVV10": 760.7, "r²SCAN": 711.8, "PBEsol": 672.0, "LDA": 725.9, "one-shot HSE06": 668.1, "HSE06": 665.9}, {"member": "n = 2", "note": "A film that we count as having left this phase is 0.11 J/m² lower in r²SCAN+rVV10. Any faces with which it leaves its phase are passed over, so its faces needn't be those that it has at other thicknesses. The bare film that its change counts from is only metastable, 0.19 J/m² over one that has left the phase, in r²SCAN+rVV10.", "r²SCAN+rVV10": 959.3, "r²SCAN": 918.1, "PBEsol": 862.3, "LDA": 909.9, "one-shot HSE06": 862.2, "HSE06": 859.6}], "agreement": {"margin": 3.0, "all methods": {"on_each_member's_sign": {"agree": 2, "disagree": 0}, "on_each_pair's_order": {"agree": 1, "disagree": 0}}, "r²SCAN against r²SCAN+rVV10": {"on_each_member's_sign": {"agree": 2, "disagree": 0}, "on_each_pair's_order": {"agree": 1, "disagree": 0}, "mean_difference": -45.1, "mean_absolute_difference_as_percent_of_the_mean_size": 5.2, "mean_absolute_difference_in_changes_between_members_as_percent_of_their_mean_size": 3.9}, "PBEsol against r²SCAN+rVV10": {"on_each_member's_sign": {"agree": 2, "disagree": 0}, "on_each_pair's_order": {"agree": 1, "disagree": 0}, "mean_difference": -92.9, "mean_absolute_difference_as_percent_of_the_mean_size": 10.8, "mean_absolute_difference_in_changes_between_members_as_percent_of_their_mean_size": 4.2}, "LDA against r²SCAN+rVV10": {"on_each_member's_sign": {"agree": 2, "disagree": 0}, "on_each_pair's_order": {"agree": 1, "disagree": 0}, "mean_difference": -42.1, "mean_absolute_difference_as_percent_of_the_mean_size": 4.9, "mean_absolute_difference_in_changes_between_members_as_percent_of_their_mean_size": 7.4}, "one-shot HSE06 against r²SCAN+rVV10": {"on_each_member's_sign": {"agree": 2, "disagree": 0}, "on_each_pair's_order": {"agree": 1, "disagree": 0}, "mean_difference": -94.8, "mean_absolute_difference_as_percent_of_the_mean_size": 11.0, "mean_absolute_difference_in_changes_between_members_as_percent_of_their_mean_size": 2.3}, "HSE06 against r²SCAN+rVV10": {"on_each_member's_sign": {"agree": 2, "disagree": 0}, "on_each_pair's_order": {"agree": 1, "disagree": 0}, "mean_difference": -97.2, "mean_absolute_difference_as_percent_of_the_mean_size": 11.3, "mean_absolute_difference_in_changes_between_members_as_percent_of_their_mean_size": 2.5}}}, {"quantity": "the film's gap, in eV", "methods_and_checks": ["Single points, in VASP unless another code is named, on r²SCAN+rVV10 structures that the learned potential PET-MAD searched, at 0 K with static nuclei. One-shot HSE06 is HSE06's energy and levels on r²SCAN+rVV10's orbitals, without self-consistency. The crystals' ionisation energies in HSE06, one-shot or self-consistent, against 9 from photoemission on oxides and GaN: 7% off on average (our mark is 10%), and 3 are too large in size; the changes between them are 71% off (mark 50%), and 24 of 27 go the right way. This missed our marks. A search with twice the effort, from another seed, found a lower form, by over 0.02 J/m², in 3 of 34 films with an ending or moved ions that keep their phase. The largest gain was 0.09 J/m², or 8% of their mean surface energy. The records give the forms so found, but a film with no such start may have missed as much. With hydrogen on the faces, the levels depend on which of several nearly tied arrangements is lowest. In 33 of our first 94 watered films with several forms, those within 0.1 eV of each other differed by over 0.5 eV in the vacuum's step, and by up to 1.9 eV, or 30% of an ionisation energy. One-shot gaps are wider than self-consistent ones by 10% in TiO2, 32% in CeO2, and within 5% of them in our other compounds that had both."], "members": [{"member": "n = 1", "note": "A film that we count as having left this phase is 0.09 J/m² lower in r²SCAN+rVV10. The bare film that its change counts from is only metastable, 0.19 J/m² over one that has left the phase, in r²SCAN+rVV10.", "r²SCAN+rVV10": 3.37, "one-shot HSE06": 4.39, "HSE06": 4.31}, {"member": "n = 2", "note": "A film that we count as having left this phase is 0.11 J/m² lower in r²SCAN+rVV10. Any faces with which it leaves its phase are passed over, so its faces needn't be those that it has at other thicknesses. The bare film that its change counts from is only metastable, 0.19 J/m² over one that has left the phase, in r²SCAN+rVV10.", "r²SCAN+rVV10": 2.93, "one-shot HSE06": 3.89, "HSE06": 3.81}], "agreement": {"margin": 0.05, "all methods": {"on_each_member's_sign": {"agree": 2, "disagree": 0}, "on_each_pair's_order": {"agree": 1, "disagree": 0}}, "one-shot HSE06 against r²SCAN+rVV10": {"on_each_member's_sign": {"agree": 2, "disagree": 0}, "on_each_pair's_order": {"agree": 1, "disagree": 0}, "mean_difference": 0.99, "mean_absolute_difference_as_percent_of_the_mean_size": 31.4, "mean_absolute_difference_in_changes_between_members_as_percent_of_their_mean_size": 13.6}, "HSE06 against r²SCAN+rVV10": {"on_each_member's_sign": {"agree": 2, "disagree": 0}, "on_each_pair's_order": {"agree": 1, "disagree": 0}, "mean_difference": 0.91, "mean_absolute_difference_as_percent_of_the_mean_size": 28.9, "mean_absolute_difference_in_changes_between_members_as_percent_of_their_mean_size": 13.6}}}, {"quantity": "the crystal's ionisation energy through the film's faces, as their mean, in eV", "methods_and_checks": ["Single points, in VASP unless another code is named, on r²SCAN+rVV10 structures that the learned potential PET-MAD searched, at 0 K with static nuclei. One-shot HSE06 is HSE06's energy and levels on r²SCAN+rVV10's orbitals, without self-consistency. The crystals' ionisation energies in HSE06, one-shot or self-consistent, against 9 from photoemission on oxides and GaN: 7% off on average (our mark is 10%), and 3 are too large in size; the changes between them are 71% off (mark 50%), and 24 of 27 go the right way. This missed our marks. A search with twice the effort, from another seed, found a lower form, by over 0.02 J/m², in 3 of 34 films with an ending or moved ions that keep their phase. The largest gain was 0.09 J/m², or 8% of their mean surface energy. The records give the forms so found, but a film with no such start may have missed as much. With hydrogen on the faces, the levels depend on which of several nearly tied arrangements is lowest. In 33 of our first 94 watered films with several forms, those within 0.1 eV of each other differed by over 0.5 eV in the vacuum's step, and by up to 1.9 eV, or 30% of an ionisation energy. One-shot gaps are wider than self-consistent ones by 10% in TiO2, 32% in CeO2, and within 5% of them in our other compounds that had both."], "members": [{"member": "n = 1", "note": "A film that we count as having left this phase is 0.09 J/m² lower in r²SCAN+rVV10. The bare film that its change counts from is only metastable, 0.19 J/m² over one that has left the phase, in r²SCAN+rVV10.", "r²SCAN+rVV10": 7.29, "one-shot HSE06": 8.0, "HSE06": 8.01}, {"member": "n = 2", "note": "A film that we count as having left this phase is 0.11 J/m² lower in r²SCAN+rVV10. Any faces with which it leaves its phase are passed over, so its faces needn't be those that it has at other thicknesses. The bare film that its change counts from is only metastable, 0.19 J/m² over one that has left the phase, in r²SCAN+rVV10.", "r²SCAN+rVV10": 6.45, "one-shot HSE06": 7.16, "HSE06": 7.15}], "agreement": {"margin": 0.05, "all methods": {"on_each_member's_sign": {"agree": 2, "disagree": 0}, "on_each_pair's_order": {"agree": 1, "disagree": 0}}, "one-shot HSE06 against r²SCAN+rVV10": {"on_each_member's_sign": {"agree": 2, "disagree": 0}, "on_each_pair's_order": {"agree": 1, "disagree": 0}, "mean_difference": 0.71, "mean_absolute_difference_as_percent_of_the_mean_size": 10.3, "mean_absolute_difference_in_changes_between_members_as_percent_of_their_mean_size": 0.0}, "HSE06 against r²SCAN+rVV10": {"on_each_member's_sign": {"agree": 2, "disagree": 0}, "on_each_pair's_order": {"agree": 1, "disagree": 0}, "mean_difference": 0.71, "mean_absolute_difference_as_percent_of_the_mean_size": 10.3, "mean_absolute_difference_in_changes_between_members_as_percent_of_their_mean_size": 2.4}}}, {"quantity": "the energy of the change from the bare film, against free NH3 and H2O at 0 K, in eV for each (O replaced by NH)", "methods_and_checks": ["Single points, in VASP unless another code is named, on r²SCAN+rVV10 structures that the learned potential PET-MAD searched, at 0 K with static nuclei. One-shot HSE06 is HSE06's energy and levels on r²SCAN+rVV10's orbitals, without self-consistency. It hasn't been checked against measurements. A search with twice the effort, from another seed, found a lower form, by over 0.02 J/m², in 3 of 34 films with an ending or moved ions that keep their phase. The largest gain was 0.09 J/m², or 8% of their mean surface energy. The records give the forms so found, but a film with no such start may have missed as much."], "members": [{"member": "n = 1", "note": "A film that we count as having left this phase is 0.09 J/m² lower in r²SCAN+rVV10. The bare film that its change counts from is only metastable, 0.19 J/m² over one that has left the phase, in r²SCAN+rVV10.", "r²SCAN+rVV10": 0.982, "r²SCAN": 1.028, "PBEsol": 0.932, "LDA": 0.894, "one-shot HSE06": 0.961, "HSE06": 0.959}, {"member": "n = 2", "note": "A film that we count as having left this phase is 0.11 J/m² lower in r²SCAN+rVV10. Any faces with which it leaves its phase are passed over, so its faces needn't be those that it has at other thicknesses. The bare film that its change counts from is only metastable, 0.19 J/m² over one that has left the phase, in r²SCAN+rVV10.", "r²SCAN+rVV10": 1.087, "r²SCAN": 1.133, "PBEsol": 1.037, "LDA": 0.999, "one-shot HSE06": 1.063, "HSE06": 1.06}], "agreement": {"margin": 0.03, "all methods": {"on_each_member's_sign": {"agree": 2, "disagree": 0}, "on_each_pair's_order": {"agree": 1, "disagree": 0}}, "r²SCAN against r²SCAN+rVV10": {"on_each_member's_sign": {"agree": 2, "disagree": 0}, "on_each_pair's_order": {"agree": 1, "disagree": 0}, "mean_difference": 0.046, "mean_absolute_difference_as_percent_of_the_mean_size": 4.4, "mean_absolute_difference_in_changes_between_members_as_percent_of_their_mean_size": 0.0}, "PBEsol against r²SCAN+rVV10": {"on_each_member's_sign": {"agree": 2, "disagree": 0}, "on_each_pair's_order": {"agree": 1, "disagree": 0}, "mean_difference": -0.05, "mean_absolute_difference_as_percent_of_the_mean_size": 4.8, "mean_absolute_difference_in_changes_between_members_as_percent_of_their_mean_size": 0.0}, "LDA against r²SCAN+rVV10": {"on_each_member's_sign": {"agree": 2, "disagree": 0}, "on_each_pair's_order": {"agree": 1, "disagree": 0}, "mean_difference": -0.088, "mean_absolute_difference_as_percent_of_the_mean_size": 8.5, "mean_absolute_difference_in_changes_between_members_as_percent_of_their_mean_size": 0.0}, "one-shot HSE06 against r²SCAN+rVV10": {"on_each_member's_sign": {"agree": 2, "disagree": 0}, "on_each_pair's_order": {"agree": 1, "disagree": 0}, "mean_difference": -0.0225, "mean_absolute_difference_as_percent_of_the_mean_size": 2.2, "mean_absolute_difference_in_changes_between_members_as_percent_of_their_mean_size": 2.9}, "HSE06 against r²SCAN+rVV10": {"on_each_member's_sign": {"agree": 2, "disagree": 0}, "on_each_pair's_order": {"agree": 1, "disagree": 0}, "mean_difference": -0.025, "mean_absolute_difference_as_percent_of_the_mean_size": 2.4, "mean_absolute_difference_in_changes_between_members_as_percent_of_their_mean_size": 3.8}}}, {"quantity": "the mean surface stress, in N/m", "methods_and_checks": ["Single points, in VASP unless another code is named, on r²SCAN+rVV10 structures that the learned potential PET-MAD searched, at 0 K with static nuclei. One-shot HSE06 is HSE06's energy and levels on r²SCAN+rVV10's orbitals, without self-consistency. It hasn't been checked against measurements. A search with twice the effort, from another seed, found a lower form, by over 0.02 J/m², in 3 of 34 films with an ending or moved ions that keep their phase. The largest gain was 0.09 J/m², or 8% of their mean surface energy. The records give the forms so found, but a film with no such start may have missed as much."], "members": [{"member": "n = 1", "note": "A film that we count as having left this phase is 0.09 J/m² lower in r²SCAN+rVV10. The bare film that its change counts from is only metastable, 0.19 J/m² over one that has left the phase, in r²SCAN+rVV10.", "r²SCAN+rVV10": 1.52}, {"member": "n = 2", "note": "A film that we count as having left this phase is 0.11 J/m² lower in r²SCAN+rVV10. Any faces with which it leaves its phase are passed over, so its faces needn't be those that it has at other thicknesses. The bare film that its change counts from is only metastable, 0.19 J/m² over one that has left the phase, in r²SCAN+rVV10.", "r²SCAN+rVV10": 0.56}]}]}